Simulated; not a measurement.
{"formula": "Y2RuPdC", "space_group": "P4/mmm", "property": "band gap", "method": {"name": "HSE06, without phonons or spin–orbit coupling", "program": "dft", "known_error": "In our tests HSE06 closed several narrow gaps, of up to 0.3 eV, and an optical one of 0.75 eV. A zero can also be false where the real crystal has a lower symmetry."}, "structure": {"cell": {"a": 4.944, "c": 3.829}, "sites": [["Y", "2e", 0, 0.5, 0.5], ["Ru", "1a", 0, 0, 0], ["Pd", "1c", 0.5, 0.5, 0], ["C", "1b", 0, 0, 0.5]], "relaxed_in": "r²SCAN", "starting_structure": "a calculated one from the Alexandria database"}, "values": {"band_gap_eV": 0.0}, "ground_state": {"method": "r²SCAN", "program": "dft", "energy_above_hull_meV_per_atom": 42, "band_gap_eV": 0.0, "magnetic_order": "none"}, "run_times": {"this_property": ["HSE06 single point with band energies (5 atoms, 224 k-points, bands at 8 k-points): 14 s on 16 vCPUs (AMD EPYC)."]}}